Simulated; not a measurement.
{"formula": "Sr4Pt3Ga", "space_group": "Pmm2", "property": "optical response and colour of a metal", "method": {"name": "r²SCAN", "program": "dft", "known_error": "In our tests on 21 metals, its reflectance near 633 nm missed the measured one by 4 percentage points in the median, but by 19 to 28 in copper, TiN and AuAl₂, and in an earlier test by 38 in VN."}, "notes": ["The spectrum is that of independent particles, without local fields or spin–orbit coupling. The free electrons' damping isn't calculated, but taken as 0.1 eV. The transitions between bands are smeared by 0.1 eV, and their lifetimes, which would smooth peaks and dips, are left out.", "A reflectance is a flat surface's at normal incidence, and the colour is that of its mirror reflection in daylight. They and ε are means over polarisations. The film is free-standing and has that mean ε, and the sunlight is AM1.5G. The sphere is far smaller than the wavelength, and a value for a range is a mean over photon energy. The dip is the lowest clear local minimum from 390 to 750 nm, and its place is only rough.", "The lowest plasmon is taken as the first energy at which ε₁ rises through zero with an ε₂ under 2, or under 5 if that zero is sharp. The strongest peak of energy loss can lie far higher."], "structure": {"cell": {"a": 4.379, "b": 4.45, "c": 11.388}, "sites": [["Sr", "1a", 0, 0, 0], ["Sr", "1b", 0, 0.5, 0.303], ["Sr", "1c", 0.5, 0, 0.5133], ["Sr", "1d", 0.5, 0.5, 0.7776], ["Pt", "1a", 0, 0, 0.7226], ["Pt", "1b", 0, 0.5, 0.5739], ["Pt", "1c", 0.5, 0, 0.1996], ["Ga", "1d", 0.5, 0.5, 0.0983]], "relaxed_in": "r²SCAN", "starting_structure": "a calculated one from the Alexandria database"}, "values": {"unscreened_plasma_energy_of_free_electrons_eV": 3.1, "least_unscreened_plasma_energy_over_polarisations_eV": 1.78, "polarisation_of_plasmon_and_onset": "along b", "lowest_plasmon_eV": 7.17, "interband_onset_eV": null, "reflectance_percent": {"450 nm": 44, "550 nm": 45, "633 nm": 43, "650 nm": 43}, "permittivity_at_633_nm": {"ε1": 1.9, "ε2": 13}, "dip_in_reflectance": {"wavelength_nm": 410, "reflectance_percent": 39}, "interband_ε2": {"0.5 eV": 36, "0.75 eV": 28, "1 eV": 19, "1.25 eV": 13, "1.5 eV": 12, "2 eV": 13, "3 eV": 7.5, "5 eV": 4.1}, "colour_CIELAB": {"L*": 73, "a*": -3, "b*": 1, "C*": 3}, "sunlight_absorbed_by_an_opaque_piece_percent": 51, "daylight_through_a_10_nm_film_percent": 35, "width_of_hyperbolic_range_eV": 0.02, "absorption_of_a_small_sphere_in_water_um2_per_um3": {"400 to 700 nm": 20, "700 to 1350 nm": 8.6}, "mean_interband_ε2_from_800_to_2500_nm": 20}, "ground_state": {"method": "r²SCAN", "program": "dft", "energy_above_hull_meV_per_atom": 45, "magnetic_order": "none"}, "notes_on_the_results": {"notes": ["The free electrons' plasma energy is 3.10 eV (3.2 along a, 3.9 along b and 1.8 along c). The plasmon is given for light polarised along b, where the crystal conducts best. With the transitions between bands, the lowest plasmon lies at 7.17 eV, where that polarisation's ε₁ rises through zero and ε₂, with the free electrons' part, is 1.6. By axis, the lowest plasmons are: none under 8 eV (a zero at 1.21 eV is too damped) along a, 7.17 eV along b and 7.45 eV (a zero at 0.31 eV is too damped) along c.", "Up to 8 eV, the mean ε₂ of the transitions between bands has a local peak of 9.9 at 3.3 eV. For light polarised along b, the ε₂ of the transitions between bands is already over 1 at 0.3 eV, the lowest energy that is looked at, so no onset is given. A clear window, in which it stays under 1 just above the plasmon, is looked for only where the plasmon lies under 5 eV.", "At 633 nm, by axis, ε is 4.5 + 6.7i along a, −2.5 + 16i along b and 3.8 + 16i along c. Depending on the polarisation, it reflects 29% along a, 53% along b and 47% along c, a contrast of 25 points by the unrounded values.", "The absorption of a small sphere of it in water has no strong, clear peak between 0.5 and 5 eV, but rises to 105 μm² per μm³ by 5 eV. The sphere's plasmon needs ε₁ near −3.5 and a small ε₂.", "From 0.32 eV to 3.52 eV, ε₁ is negative for one polarisation and positive for another, and that is the widest of several such stretches. But to count as hyperbolic it has to be larger in size than ε₂ in both, and no such range is 0.05 eV wide. Within that stretch it comes nearest at 0.60 eV, where ε is −26 + 16i along a, −34 + 81i along b and 17 + 17i along c."]}, "run_times": {"this_property": ["r²SCAN single point with independent-particle optics (8 atoms, 288 k-points, 144-point k-mesh for the optics, 151 bands, k·p interpolation between the k-points): 2.5 min on 4 vCPUs (AMD EPYC)."]}}